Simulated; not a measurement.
{"formula": "Cu2GeSe3", "space_group": "Imm2", "property": "band gap", "method": {"name": "HSE06, without phonons or spin–orbit coupling", "program": "dft", "known_error": "In our tests on 80 compounds of Cu or Ag, HSE06 missed the measured gap by 0.35 eV on average, and was usually too narrow."}, "notes": ["The remaining notes are on the crystal's structure and ground state.", "r²SCAN puts Cu's and Ag's filled d levels too high, so such a compound's gap is typically 0.6 to 1.1 eV too narrow, and can close."], "values": {"band_gap_eV": 0.09, "gap_type": "direct", "valence_top_at": "Γ", "conduction_bottom_at": "Γ", "least_direct_gap_eV": 0.09, "band_gap_with_spin_orbit_eV": null}, "measured": ["Measured: band gap 0.8 eV.", "Measured: band gap 0.78 eV (direct).", "Measured: band gap 0.8 eV (thermal gap)."], "structure": {"cell": {"a": 3.986, "b": 11.728, "c": 5.537}, "sites": [["Cu", "4d", 0, 0.3327, 0], ["Ge", "2a", 0, 0, 0.0292], ["Se", "2b", 0, 0.5, 0.2548], ["Se", "4d", 0, 0.1698, 0.2629]], "relaxed_in": "r²SCAN", "starting_structure": "a calculated one from the Materials Project"}, "ground_state": {"method": "r²SCAN", "program": "dft", "energy_above_hull_meV_per_atom": 12, "band_gap_eV": 0.0, "magnetic_order": "none"}, "notes_on_the_results": {"notes": ["HSE06 with spin–orbit coupling gave no result."]}, "run_times": {"this_property": ["HSE06 single point with band energies, 4 runs (6 atoms, 135 k-points): from 48 s (bands at 4 k-points) to 95 s (bands at 11 k-points) on 16 vCPUs, summing to 5.0 min.", "HSE06 single point (6 atoms, 135 k-points): 52 s on 16 vCPUs (Intel Xeon).", "r²SCAN+SOC single point with band energies (6 atoms, 192 k-points, with a search for the band edges): 96 s on 16 vCPUs (Intel Xeon).", "HSE06+SOC single point with band energies, 6 runs (6 atoms, 135 k-points): from 5.2 min (bands at 4 k-points) to 28 min (bands at 7 k-points) on 16 vCPUs, summing to 79 min.", "Together these used 23 vCPU-hours."]}}